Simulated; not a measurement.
{"conductor": "WC (WC type)", "boundary": "(11-21) twin boundary", "disorientation_deg": 79, "series": ["The resistance of grain boundaries in WC (WC type): twins by 180° on planes through [1-100]", "The resistance of grain boundaries in WC (WC type): twins by 180° about the boundary's normal", "The resistance of the (11-21) twin boundary in WC type conductors"], "method": "Landauer transmission at zero bias between two semi-infinite perfect crystals, from plane-wave PAW DFT in our DFT code, in r²SCAN, PBEsol, LAK (the meta-GGA of Lebeda, Aschebrock and Kümmel) and PBEsol+SOC (with spin–orbit coupling), all on one structure. The junction's potential comes from a slab of 109 atoms, with about 25 Å or more of each crystal, k-points that span 57 Å or more, Fermi–Dirac occupations at 300 K and no search for lower electronic states. Each crystal's potential comes from a bulk run of its own. The plane waves fade out smoothly around 390 eV in r²SCAN, 390 eV in PBEsol, 570 eV in LAK and 390 eV in PBEsol+SOC. The conductance per area, G, is averaged over the electrons' energies at 300 K, with the atoms at rest, and is summed over 1,591 inequivalent k-points in r²SCAN, which the program refined. With G₁ and G₂ the perfect crystals' ballistic conductances, the specific resistance is 1/G − (1/G₁ + 1/G₂)/2, a formula that takes the arriving electrons' directions to be randomised. 1 fΩ m² is 10⁻¹⁵ Ω m². In r²SCAN, PBEsol, LAK and PBEsol+SOC we left out the program's second self-consistent run, at 300 K and on refined k-points.", "structure_found_by": "The clean boundary is flat, ordered and at 0 K. 514 trials on interatomic potentials, ranked by the learned potential PET-MAD, proposed its forms, at the crystal's own composition. r²SCAN relaxed the best in a periodic bicrystal, whose boundaries are about 13 Å apart, and this is the lowest that ended soundly, or the simplest that ties with it. It was then set between two perfect crystals at r²SCAN's lattice, which were held at the offset of that bicrystal's grains, and r²SCAN relaxed the 20 Å between them again, in a slab with about 7 Å or more of each.", "tests": "On 15 ordered grain boundaries in 11 conductors, 25 Å of each crystal in the slab changed the resistance by at most 0.5%. Relaxing a region about 10 Å thicker around each of those boundaries changed its resistance by at most 2%. As a second code, SIESTA with TBtrans repeated 200 of our smaller ordered boundaries in PBEsol, on the same structures and by the same formula. Of those, 95 had a guest, and 183 were drawn at random. It gave no result on 2 more. Our DFT code's whole resistance differed from SIESTA's by a median 1.3%, and by at most 20%.", "lab_check": "We found no usable measurement of the resistance of a boundary or fault in such a compound. On elemental metals' clean boundaries this method missed its lab check, as in earlier studies, since real polycrystals resisted up to several times as much.", "results": {"r²SCAN": {"specific_resistance_fOhm_m2": 4.76, "conductance_per_fOhm_m2": 0.119, "perfect_crystal's_ballistic_conductance_per_fOhm_m2": 0.274, "percent_of_channels_reflected": 56.6, "program's_estimate_of_the_k_sum's_error_in_the_conductance_percent": 0.7}, "PBEsol": {"specific_resistance_fOhm_m2": 4.39, "conductance_per_fOhm_m2": 0.1308, "perfect_crystal's_ballistic_conductance_per_fOhm_m2": 0.307, "percent_of_channels_reflected": 57.4, "program's_estimate_of_the_k_sum's_error_in_the_conductance_percent": 0.7}, "LAK": {"specific_resistance_fOhm_m2": 5.41, "conductance_per_fOhm_m2": 0.09793, "perfect_crystal's_ballistic_conductance_per_fOhm_m2": 0.208, "percent_of_channels_reflected": 53.0, "program's_estimate_of_the_k_sum's_error_in_the_conductance_percent": 0.6}, "PBEsol+SOC": {"specific_resistance_fOhm_m2": 5.2, "conductance_per_fOhm_m2": 0.1136, "perfect_crystal's_ballistic_conductance_per_fOhm_m2": 0.278, "percent_of_channels_reflected": 59.1, "program's_estimate_of_the_k_sum's_error_in_the_conductance_percent": 0.7}}, "range_across_methods_as_percent_of_their_mean": 20.6, "resistivity_that_one_such_boundary_across_a_line_every_10_nm_would_add_uOhm_cm": {"r²SCAN": 47.6, "PBEsol": 43.9, "LAK": 54.1, "PBEsol+SOC": 52.0}, "copper_calculated_likewise": {"boundary": "Σ5 (210)[001] symmetric tilt boundary", "specific_resistance_fOhm_m2": {"r²SCAN": 0.142, "PBEsol": 0.14, "LAK": 0.146}, "this_boundary's_over_that": {"r²SCAN": 34, "PBEsol": 31, "LAK": 37}}, "the_boundary": {"about": "In r²SCAN, for the clean boundary in the periodic bicrystal. A bond joins unlike atoms within 2.75 Å. An atom is disturbed if its neighbours lie, as a root mean square, over a tenth of the shortest bond from their places in either grain.", "lattice_constants_A": [2.913, 2.913, 2.836], "energy_J_m2": 2.801, "excess_volume_A3_per_A2": 0.16, "repeat's_area_A2": 16.1, "the_boundary's_plane_is": "no mirror or glide plane", "disturbed_atoms_per_nm2": 43.5, "net_bonds_missing_per_nm2": 12.4, "shortest_distances_A": {"bicrystal": {"C–C": 2.44, "C–W": 2.09, "W–W": 2.81}, "bulk": {"C–C": 2.84, "C–W": 2.2, "W–W": 2.84}}}, "its_electrons": {"method": "r²SCAN", "percent_reflected_at_0.15_eV_below_the_Fermi_level_at_it_and_0.15_eV_above": [65, 56, 47], "least_and_most_Bader_charge_e": {"between_the_crystals": {"C": [-1.49, -1.32], "W": [1.36, 1.49]}, "in_the_lower_crystal": {"W": 1.49, "C": -1.49}}}, "structure": {"repeat_in_the_plane_A": [[2.5224, 3.1878, 0.0], [-2.5224, 3.1878, 0.0]], "lower_crystal": {"fills_the_heights_below_A": 2.996, "vectors_A": [[-2.5224, 3.1878, 0.0], [-2.5224, -3.1878, 0.0], [0.0, -2.5225, 1.2955]], "atoms_A": [["W", -2.48, 3.188, 6.558], ["C", -3.321, 2.592, 8.501]]}, "atoms_between_A": [["C", -0.796, 3.118, 3.318], ["W", 0.044, 5.044, 3.968], ["C", 1.725, 3.784, 4.614], ["W", 0.044, 2.522, 5.263], ["C", -0.796, 4.45, 5.91], ["W", -2.478, 3.188, 6.56], ["C", -0.797, 1.924, 7.207], ["W", 0.042, 3.852, 7.853], ["C", 1.724, 2.594, 8.501], ["W", 0.039, 1.326, 9.146], ["C", -0.801, 3.262, 9.79], ["W", 0.037, 5.18, 10.454], ["C", 1.716, 3.916, 11.107], ["W", 0.053, 2.657, 11.697], ["C", -0.903, 4.591, 12.296], ["W", 0.0, 0.101, 13.116], ["C", 0.903, 4.591, 13.937], ["W", -0.053, 2.657, 14.536], ["C", -1.716, 3.916, 15.126], ["W", -0.037, 5.18, 15.778], ["C", 0.801, 3.262, 16.443], ["W", -0.039, 1.326, 17.086], ["C", -1.724, 2.594, 17.731], ["W", -0.042, 3.852, 18.379], ["C", 0.797, 1.924, 19.026], ["W", 2.478, 3.188, 19.672], ["C", 0.796, 4.45, 20.323], ["W", -0.044, 2.522, 20.969], ["C", -1.725, 3.784, 21.618], ["W", -0.044, 5.044, 22.265], ["C", 0.796, 3.118, 22.915]], "upper_crystal": {"fills_the_heights_above_A": 23.237, "vectors_A": [[2.5224, -3.1878, 0.0], [2.5224, 3.1878, 0.0], [0.0, 2.5225, 1.2955]], "atoms_A": [["W", 2.48, 3.188, 19.674], ["C", 3.321, 3.784, 21.618]]}}, "run_times": ["r²SCAN relaxation between two leads, in our DFT code (53 atoms): 8 s on one H100.", "r²SCAN transmission in our DFT code (109 atoms): 88 s on one H100.", "PBEsol transmission in our DFT code (109 atoms): 72 s on one H100.", "LAK transmission in our DFT code (109 atoms): 93 s on one H100.", "PBEsol+SOC transmission in our DFT code (109 atoms): 278 s on one H100."]}